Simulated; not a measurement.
{"formula": "Ni2FeO4", "space_group": "Fd-3m", "property": "surface energy and work function", "of": {"face": "(1 0 0)", "termination": "half a plane of Fe, with Ni2O4 at 1.02 Å beneath it as cut"}, "method": {"name": "r²SCAN on a slab", "program": "dft", "known_error": "In our r²SCAN tests on four faces of Fe and Ni, work functions were 0.25 to 1.0 eV too low, and Fe's mean surface energy matched measurement; other magnets' are untested."}, "notes": ["The slab was started in the crystal's magnetic order, and no other was tried at the face.", "The surface stress is rough: in our test on one face of a metal, it went from 0.8 to 1.9 N/m with the mesh and the thickness.", "The moments are sizes, for each element's outermost atoms, however deep those lie. Each is within a sphere whose radius is about 0.4 of its atom's shortest bond, so a change in that bond at the face changes the value by that alone.", "The cut leaves half of one plane on each side, and a face that ends in a whole plane can have very different values.", "The cut breaks 11.9 Ni–O (1.98 Å) and 6.0 Fe–O (1.90 Å) bonds per nm², for the two new faces together.", "In r²SCAN+U (U = 2.4 eV on Ni and 2.5 eV on Fe) the crystal is a metal. Here it's relaxed and cut without the U, which our slabs keep only for closed shells, or for magnets with a clear gap. The slab's d or f electrons may still have settled in other orbitals than the crystal's, which isn't checked directly.", "The slab's atoms weren't shaken in DFT, so any distortion that orders the orbitals at the face may have been missed. In our tests with a U on six faces whose ions have a choice of orbitals, shaking lowered two surface energies, by 12 and 23%.", "The slab is bare and stoichiometric. A learned potential (PET-OMat) chose its cut and starting positions, from which r²SCAN relaxed it. A reconstruction may have been missed, and no other thickness was tried.", "The remaining notes are on the crystal's structure and ground state.", "Without a U, r²SCAN can turn an insulating oxide or halide with moments into a metal.", "r²SCAN can give a metal moments that are too large, or that the real one lacks, and can choose the wrong order."], "caution": "Some of these results are doubtful; see the notes after them.", "values": {"surface_energy_J_per_m2": 1.38, "work_function_eV": 5.63, "tensile_surface_stress_averaged_over_directions_N_per_m": 0.5, "outer_atoms_move_out_from_slab_middle_A": {"Fe": -1.25}, "moment_within_spheres_of_topmost_atoms_μB": {"Fe": 3.43, "Ni": 0.95}, "their_moment_within_spheres_in_the_crystal_μB": {"Fe": 3.55, "Ni": 1.17}}, "structure": {"origin_choice": 2, "cell": {"a": 8.192}, "sites": [["Ni", "16c", 0, 0, 0], ["Fe", "8b", 0.375, 0.375, 0.375], ["O", "32e", 0.2414, 0.2414, 0.2414]], "relaxed_in": "r²SCAN", "starting_structure": "a calculated one from the Materials Project", "slab": {"atoms": 84, "thickness_A": 12.3, "surface_cell": {"a": 8.19, "b": 8.19, "gamma": 90.0}}}, "ground_state": {"method": "r²SCAN", "program": "dft", "energy_above_hull_meV_per_atom": 0, "magnetic_order": "ferrimagnetic"}, "notes_on_the_results": {"notes": ["Relaxing forms new Fe–O bonds of 2.04 Å in place of severed ones.", "It moves Fe atoms by up to 1.2 Å, so the values are of a face that has rearranged, and may no longer end as it was cut.", "Another cut of this face gives 1.32 J/m², as the mean of its two sides."]}, "run_times": {"this_property": ["The learned potential PET-OMat, first guess at the structure, which DFT may not use (14 atoms): 8 s on 4 vCPUs (AMD EPYC).", "The learned potential PET-OMat, screening and relaxations of candidate slabs, 4 runs: from 88 s (at most 96 atoms, 1 face) to 3.6 min (at most 128 atoms, 2 faces) on 16 vCPUs, summing to 10 min.", "r²SCAN relaxation in a fixed cell, 6 runs (spin-polarised, cell with vacuum): from 68 s (42 atoms, 49 k-points, 7 steps) to 6.0 min (84 atoms, 28 k-points, 7 steps) on 16 vCPUs, summing to 23 min.", "r²SCAN single point, 11 runs (spin-polarised): from 48 s (14 atoms, 1,400 k-points) to 5.5 min (84 atoms, 60 k-points, cell with vacuum) on 16 vCPUs (AMD EPYC), summing to 31 min.", "Together these used 17 vCPU-hours.", "These runs were for 6 cuts of its faces together."]}}